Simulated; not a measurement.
{"formula": "Sr7CaCoFe7O24", "space_group": "R3m", "property": "magnetic ground state among collinear orders", "method": {"name": "r²SCAN+U (U = 2.3 eV on Co and 2.5 eV on Fe)", "program": "dft", "known_error": "On oxides and halides with a U in our tests, it told rightly whether a magnet has a net moment or is an antiferromagnet in 158 of 184, missed measured ordered moments by 0.3 μB on average, and gave an order to 10 of 11 that really have none. Its competing phases and elements may have used any of our builds. Put on one zero, their energies agreed within 0.13 meV per atom in nine of ten, but about one magnetic run in fifty ended in another state."}, "notes": ["The moments are spins alone, and a site's is that within a sphere whose radius is about 0.4 of its atom's shortest bond.", "A label such as Fe1 counts that element's sites, in the structure's order.", "The polarisation is averaged over about 0.1 eV."], "caution": "Some of these results are doubtful; see the notes after them.", "values": {"magnetic_order": "ferromagnetic", "kind_of_order_is_decided_in_this_method": true, "net_moment_μB_per_formula_unit": 29.0, "magnetisation_T": 0.75, "site_moments_μB": {"Co": 1.81, "Fe1": 3.47, "Fe2": 3.39, "Fe3": 3.45, "O2": 0.05, "O3": 0.05, "O5": 0.04, "O6": 0.04}, "spin_polarisation_at_fermi_level_percent": 80, "whole_band_gap_of_the_insulating_spin_eV": 1.03, "list_of_orders": [{"order": "parallel spins", "energy_meV_per_magnetic_atom": 0}, {"order": "spins opposed in none of the Fe1–Fe2 pairs at 3.82 Å, none of the Fe2–Fe3 pairs at 3.82 Å, none of the Co–Fe3 pairs at 3.82 Å, 1/3 at 3.84 Å and 3/7 of the Co–Fe1 pairs at 6.64 Å", "energy_meV_per_magnetic_atom": 44}, {"order": "parallel spins (0.1 μB on Co)", "energy_meV_per_magnetic_atom": 56}]}, "structure": {"cell": {"a": 10.839, "c": 13.284}, "sites": [["Sr", "3a", 0, 0, 0], ["Sr", "9b", 0.1657, 0.8343, 0.332], ["Sr", "9b", 0.1677, 0.8323, 0.8329], ["Ca", "3a", 0, 0, 0.4955], ["Co", "3a", 0, 0, 0.2496], ["Fe", "3a", 0, 0, 0.7482], ["Fe", "9b", 0.1661, 0.8339, 0.5821], ["Fe", "9b", 0.1671, 0.8329, 0.0826], ["O", "9b", 0.0842, 0.9158, 0.1656], ["O", "9b", 0.0827, 0.9173, 0.6643], ["O", "9b", 0.2497, 0.7503, 0.4987], ["O", "9b", 0.2506, 0.7494, 1.0018], ["O", "18c", 0.0008, 0.2478, 0.4996], ["O", "18c", 0.083, 0.4156, 0.6652]], "relaxed_in": "r²SCAN+U (U = 2.3 eV on Co and 2.5 eV on Fe)", "starting_structure": "a calculated one from the Materials Project"}, "ground_state": {"method": "r²SCAN+U", "program": "dft", "energy_above_hull_meV_per_atom": 21}, "notes_on_the_results": {"notes": ["By their coarse meshes of k-points, the list's energies can be several meV off.", "The pairs that O bridges at over 140° are Fe–O–Fe at 3.82 Å (179°) and 3.85 Å (180°); and Co–O–Fe at 3.82 Å (178°) and 3.84 Å (180°).", "This is the lowest state found from 19 collinear starts. The list's distances and energies, per Co or Fe atom, are from rougher runs with fewer k-points, on the structure relaxed from parallel spins. With the two compared states relaxed and with the full k-points, the best other state lies 33 meV per Co or Fe atom higher. The list leaves out further states, from +85 up.", "The best other state, which lay at +44 meV per Co or Fe atom in the rougher runs, has relaxed into a structure that differs from the ground state's by shifts of up to 0.11 Å. A start with parallel spins that is relaxed from there reaches no clearly lower form.", "The Co and Fe ions lie on a symmetry axis and, by a rough count from the net moment, may have their d level partly filled, and no run started from a Jahn–Teller distortion that alternates from ion to ion. So r²SCAN+U could have missed a gap that needs such a distortion, or an order of the orbitals or charges.", "The electrons with a U may settle in several states, and this is the lowest that a search found in this cell.", "It is a half-metal, with its gap in the minority spin. The polarisation's average reaches an edge of that gap, so the polarisation isn't a half-metal's 100% in the other spin, and the crystal may only be near one.", "The crystal comes out as a metal with its U, which suits insulators: a U favours moments, and an order of charges or orbitals that would open a gap can be missed."]}}